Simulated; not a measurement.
{"material": "ZrSSe on MoSeS", "family": "stacked monolayers of transition-metal dichalcogenides", "design": {"first": "MoSeS", "second": "ZrSSe"}, "what": "The band offsets of one monolayer on another. The barrier for an electron is the second sheet's conduction edge less the first's, and for a hole the first's valence edge less the second's. Where a sheet's two faces are of different elements, the one named last faces the other sheet. A polar sheet's free structure may be given either way up. No sheet's stability was tested. Structures are Cartesian, in Å.", "method": "Each free sheet is relaxed in r²SCAN+rVV10 within its structure type, after a rough relaxation in PBEsol. Its band edges against the vacuum are HSE06's, with r²SCAN's shift by spin–orbit coupling. A slightly strained common cell, relaxed in r²SCAN+rVV10, adds the dipole that joining makes. It stands for a twisted or incommensurate stack, on which the spacing and binding depend. The sheets' mixing of states and screening of each other are left out, as are excitons, and an alloy is one ordered cell. All is in VASP, without spin polarisation.", "check_against_measurements": {"summary": "Five measured barriers for electrons, all between dichalcogenides of Mo, W or Pt, were missed by 0.07 eV on average, and the difference between two that share a sheet by 0.13 eV, against 0.29 for predicting no change. Three are differences of excitons' energies that neglect their binding, so are probably too small (Baranowski 2017, Catanzaro 2023, Zhao 2024), one is converted from a valence offset (Li 2021, with Goryca 2019's gaps), and the only one from tunnelling spectra was missed by 0.26 eV (Zhang 2025). No polar sheet, no sheet of Zr, Hf or Pd, and no gap or binding energy was checked.", "properties": {"barrier for electrons": {"bar": "missed, with only five measured junctions and four independent changes, where it asks for six of each (their error in a change was 0.13 eV, against 0.29 for predicting none)", "least_change_taken_as_resolved": "0.3 eV"}}, "failed": {"barrier for holes": "an error in a change of 1.12 eV, against a bar of 0.35 and 1.07 for predicting no change, mostly through three doubtful measurements among nine"}}, "caution": "Some of these results are doubtful; see the notes after them.", "first": {"name": "MoSeS", "formula": "MoSeS", "structure_type": "trigonal prisms, like MoS₂", "edges_against_the_facing_vacuum_eV": {"r2SCAN": {"valence": -6.197, "conduction": -4.538}, "HSE06": {"valence": -6.444, "conduction": -4.41}, "HSE06_with_spin_orbit_shift": {"valence": -6.354, "conduction": -4.416}}, "edges_in_this_cell's_zone": ["K", "K"], "gap_eV": 1.938, "least_direct_gap_eV": 1.938, "vacuum_rise_from_far_to_facing_side_eV": 0.748, "before_relaxing": {"symbols": ["S", "Mo", "Se"], "cell": [[3.1571, 0.0, 0.0], [-1.57855, 2.734129, 0.0], [0.0, 0.0, 17.374148]], "positions": [[-0.0, 1.822753, 7.0], [0.0, 0.0, 8.576602], [-0.0, 1.822753, 10.374148]]}, "relaxed": {"symbols": ["S", "Mo", "Se"], "cell": [[3.239897, 0.0, 0.0], [-1.619949, 2.805833, 0.0], [0.0, 0.0, 17.215508]], "positions": [[-0.0, 1.870555, 7.0], [-0.0, 0.0, 8.522285], [-0.0, 1.870555, 10.215508]]}}, "second": {"name": "ZrSSe", "formula": "ZrSeS", "structure_type": "octahedra, like CdI₂", "edges_against_the_facing_vacuum_eV": {"r2SCAN": {"valence": -6.253, "conduction": -5.174}, "HSE06": {"valence": -6.505, "conduction": -5.016}, "HSE06_with_spin_orbit_shift": {"valence": -6.389, "conduction": -5.012}}, "edges_in_this_cell's_zone": ["Γ", "M"], "gap_eV": 1.376, "least_direct_gap_eV": 1.981, "vacuum_rise_from_far_to_facing_side_eV": 0.084, "before_relaxing": {"symbols": ["S", "Zr", "Se"], "cell": [[3.6751, 0.0, 0.0], [-1.83755, 3.18273, 0.0], [0.0, 0.0, 17.151943]], "positions": [[-0.0, 2.12182, 7.0], [0.0, 0.0, 8.450097], [1.83755, 1.06091, 10.151943]]}, "relaxed": {"symbols": ["S", "Zr", "Se"], "cell": [[3.73564, 0.0, 0.0], [-1.86782, 3.235159, 0.0], [0.0, 0.0, 17.006284]], "positions": [[-0.0, 2.156773, 7.0], [-0.0, 0.0, 8.38677], [1.86782, 1.078386, 10.006284]]}}, "alignment": "type II, with electrons in ZrSSe and holes in MoSeS, 1.35 eV apart", "barriers_from_first_into_second_eV": {"electron": -0.591, "hole": 0.029}, "stack": {"principal_strains": [[-0.0007, -0.0007], [0.0007, 0.0007]], "spacing_A": 3.394, "rigid_binding_meV_per_A2": 15.58, "rise_of_second_sheet_by_the_dipole_eV": 0.006, "before_relaxing": {"symbols": ["S", "Mo", "Se", "S", "Mo", "Se", "S", "Mo", "Se", "S", "Mo", "Se", "S", "Zr", "Se", "S", "Zr", "Se", "S", "Zr", "Se"], "cell": [[6.475058, 0.0, 0.0], [-3.23753, 5.607564, 0.0], [0.0, 0.0, 23.560792]], "positions": [[0.0, 1.869188, 10.215508], [0.0, 0.0, 8.693223], [0.0, 1.869188, 7.0], [-1.618765, 4.67297, 10.215508], [-1.618765, 2.803782, 8.693223], [-1.618765, 4.67297, 7.0], [3.237529, 1.869188, 10.215508], [3.237529, 0.0, 8.693223], [3.237529, 1.869188, 7.0], [1.618764, 4.67297, 10.215508], [1.618764, 2.803782, 8.693223], [1.618764, 4.67297, 7.0], [2.468352, 0.17, 16.560792], [3.547529, 2.039188, 15.174022], [1.389176, 2.039188, 13.554508], [-0.769177, 2.039188, 16.560792], [0.31, 3.908376, 15.174022], [-1.848353, 3.908377, 13.554508], [2.468352, 3.908376, 16.560792], [0.31, 0.17, 15.174022], [4.626705, 0.17, 13.554508]]}, "relaxed": {"symbols": ["S", "Mo", "Se", "S", "Mo", "Se", "S", "Mo", "Se", "S", "Mo", "Se", "S", "Zr", "Se", "S", "Zr", "Se", "S", "Zr", "Se"], "cell": [[6.475058, 0.0, 0.0], [-3.23753, 5.607564, 0.0], [0.0, 0.0, 23.617444]], "positions": [[-0.00254, 1.869393, 10.220645], [-0.000575, 3.5e-05, 8.695297], [-0.000354, 1.869025, 7.000455], [-1.617628, 4.676382, 10.213839], [-1.619309, 2.804281, 8.69537], [-1.618935, 4.673031, 7.0], [3.237938, 1.86949, 10.222268], [3.238251, 0.000255, 8.695166], [3.237411, 1.869062, 7.000547], [1.619338, 4.668922, 10.217747], [1.618396, 2.802617, 8.695406], [1.618643, 4.672802, 7.00025], [2.468334, 0.169936, 16.617038], [3.547795, 2.039559, 15.230609], [1.39089, 2.040004, 13.610383], [-0.768526, 2.038933, 16.617444], [0.309757, 3.908222, 15.22873], [-1.848442, 3.905637, 13.615077], [2.467789, 3.908377, 16.617153], [0.30993, 0.17007, 15.227907], [4.627005, 0.172856, 13.611992]]}}, "notes_on_the_results": {"warnings": ["One barrier is too near zero for this method to settle the type of alignment."]}, "run_times": ["r²SCAN+rVV10 relaxation of a free sheet in VASP, on 10×10 k-points (3 atoms): 259 s on 16 vCPUs (AMD EPYC).", "r²SCAN and HSE06 bands of a free sheet in VASP, on 18×18 k-points (3 atoms): 279 s on 16 vCPUs (Intel Xeon).", "r²SCAN bands of a free sheet with spin–orbit coupling in VASP, on 36×36 k-points (3 atoms): 435 s on 16 vCPUs (Intel Xeon).", "r²SCAN+rVV10 relaxation of a free sheet in VASP, on 9×9 k-points (3 atoms): 398 s on 16 vCPUs (AMD EPYC).", "r²SCAN and HSE06 bands of a free sheet in VASP, on 12×12 k-points (3 atoms): 125 s on 16 vCPUs (Intel Xeon).", "r²SCAN bands of a free sheet with spin–orbit coupling in VASP, on 24×24 k-points (3 atoms): 272 s on 16 vCPUs (AMD EPYC).", "r²SCAN+rVV10 search for the stack's spacing in VASP, on 4×4 k-points (21 atoms): 590 s on 16 vCPUs (Intel Xeon).", "r²SCAN+rVV10 relaxation of the stack in VASP, on 4×4 k-points (21 atoms): 458 s on 16 vCPUs (AMD EPYC).", "r²SCAN+rVV10 energy and dipole of the stack in VASP, on 4×4 k-points (21 atoms): 334 s on 16 vCPUs (AMD EPYC).", "r²SCAN+rVV10 energy and dipole of the stack's lower sheet in VASP, on 4×4 k-points (12 atoms): 276 s on 16 vCPUs (Intel Xeon).", "r²SCAN+rVV10 energy and dipole of the stack's upper sheet in VASP, on 4×4 k-points (9 atoms): 161 s on 16 vCPUs (AMD EPYC)."]}